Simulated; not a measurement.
{"formula": "SrLaI5", "space_group": "P2_1/m", "property": "electric field gradients and quadrupole couplings", "method": {"name": "r²SCAN+rVV10", "program": "dft", "known_error": "In our tests on 74 crystals, 83 quadrupole couplings of various elements lay typically 10% from the measured ones, and within 25% four times in five, though small ones can be far off."}, "notes": ["The gradients are for atoms at rest. Vzz is the tensor's principal value of largest size. A coupling is the size of eQVzz/h, for the isotope's tabulated quadrupole moment Q (Stone, IAEA, INDC(NDS)-0833, 2021). A site's number counts its element's sites in the structure's order.", "Spin–orbit coupling is left out, which can move the gradients at and beside I. In our tests it moved some heavy elements' by next to nothing, and Bi's in Bi₂Se₃ by over half.", "The remaining notes are on the crystal's structure and ground state.", "The gap of a halide in r²SCAN+rVV10 is typically 25 to 35% too narrow, by our tests.", "With spin–orbit coupling a gap in r²SCAN+rVV10 is usually too narrow, so it needn't be nearer the real one than the gap without."], "caution": "Some of these results are doubtful; see the notes after them.", "structure": {"cell": {"a": 8.736, "b": 4.608, "c": 14.776, "beta": 89.72}, "sites": [["Sr", "2e", 0.0718, 0.25, 0.1448], ["La", "2e", 0.5792, 0.25, 0.6541], ["I", "2e", 0.1642, 0.25, 0.9266], ["I", "2e", 0.3079, 0.25, 0.4881], ["I", "2e", 0.6508, 0.25, 0.2864], ["I", "2e", 0.6381, 0.25, 0.8679], ["I", "2e", 0.9443, 0.25, 0.6768]], "relaxed_in": "r²SCAN+rVV10", "starting_structure": "a calculated one from the Materials Project"}, "values": {"sites": {"Sr": {"Vzz_1e21_V_per_m2": -1.87, "asymmetry": 0.83, "isotope": "87Sr", "quadrupole_coupling_size_MHz": 13.8, "highest_NQR_line_MHz": 2.17}, "La": {"Vzz_1e21_V_per_m2": -4.96, "asymmetry": 0.69, "isotope": "139La", "quadrupole_coupling_size_MHz": 24.7, "highest_NQR_line_MHz": 5.03}, "I1": {"Vzz_1e21_V_per_m2": -4.65, "asymmetry": 0.76, "Vzz_axis": "at 67° to its shortest bond (to Sr)", "isotope": "127I", "quadrupole_coupling_size_MHz": 77.4, "highest_NQR_line_MHz": 21.3}, "I2": {"Vzz_1e21_V_per_m2": -11.2, "asymmetry": 0.79, "Vzz_axis": "along a", "isotope": "127I", "quadrupole_coupling_size_MHz": 186, "highest_NQR_line_MHz": 50.9}, "I3": {"Vzz_1e21_V_per_m2": -20.8, "asymmetry": 0.26, "Vzz_axis": "at 88° to its shortest bond (to La)", "isotope": "127I", "quadrupole_coupling_size_MHz": 346, "highest_NQR_line_MHz": 102}, "I4": {"Vzz_1e21_V_per_m2": -9.43, "asymmetry": 0.64, "Vzz_axis": "at 79° to its shortest bond (to La)", "isotope": "127I", "quadrupole_coupling_size_MHz": 157, "highest_NQR_line_MHz": 44.1}, "I5": {"Vzz_1e21_V_per_m2": -10.7, "asymmetry": 0.43, "Vzz_axis": "at 82° to its shortest bond (to La)", "isotope": "127I", "quadrupole_coupling_size_MHz": 178, "highest_NQR_line_MHz": 51.5}}}, "ground_state": {"method": "r²SCAN+rVV10", "program": "dft", "energy_above_hull_meV_per_atom": 49, "magnetic_order": "none"}, "notes_on_the_results": {"notes": ["By Löwdin's projections, I2's p orbital along the axis of Vzz holds 1.81 electrons, and the two across it 1.73 each on average; I3's p orbital along the axis of Vzz holds 1.86 electrons, and the two across it 1.71 each on average; I5's p orbital along the axis of Vzz holds 1.83 electrons, and the two across it 1.76 each on average. These counts move charge from anions to cations, so they compare only between sites with like neighbours, and to about 0.03 electron. In our tests an imbalance of under 0.2 electron followed the gradient poorly.", "Where the asymmetry is near 1, Vzz's sign and axis say little."]}, "run_times": {"this_property": ["r²SCAN+rVV10 single point with electric field gradients (14 atoms, 72 k-points): 18 s on 16 vCPUs (Intel Xeon).", "r²SCAN+rVV10 single point (14 atoms, 72 k-points): 31 s on 16 vCPUs (Intel Xeon).", "Together these used 13 vCPU-minutes."]}}